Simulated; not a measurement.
{"formula": "MgCuGe", "space_group": "I4/mmm", "property": "optical response and colour of a metal", "method": {"name": "r²SCAN", "program": "dft", "known_error": "In our tests on 21 metals, its reflectance near 633 nm missed the measured one by 4 percentage points in the median, but by 19 to 28 in copper, TiN and AuAl₂, and in an earlier test by 38 in VN."}, "notes": ["The spectrum is that of independent particles, without local fields or spin–orbit coupling. The free electrons' damping isn't calculated, but taken as 0.1 eV. The transitions between bands are smeared by 0.1 eV, and their lifetimes, which would smooth peaks and dips, are left out.", "A reflectance is a flat surface's at normal incidence, and the colour is that of its mirror reflection in daylight. They and ε are means over polarisations. The film is free-standing and has that mean ε, and the sunlight is AM1.5G. The sphere is far smaller than the wavelength, and a value for a range is a mean over photon energy. The dip is the lowest clear local minimum from 390 to 750 nm, and its place is only rough.", "r²SCAN puts the filled d bands of Cu too high, so any transitions from them begin too low, in a true metal by some tenths of an eV.", "The lowest plasmon is taken as the first energy at which ε₁ rises through zero with an ε₂ under 2, or under 5 if that zero is sharp. The strongest peak of energy loss can lie far higher. Over 8 eV ε₁ often grazes zero, so the plasmon can be many eV wide, and another zero could have counted. Its energy hasn't been tested against measurement."], "caution": "The crystal's structure or ground state is in some doubt; see the notes after the results.", "structure": {"cell": {"a": 3.985, "c": 12.432}, "sites": [["Mg", "4e", 0, 0, 0.158], ["Cu", "4c", 0, 0.5, 0], ["Ge", "4e", 0, 0, 0.3781]], "relaxed_in": "r²SCAN", "starting_structure": "a calculated one from the Alexandria database"}, "values": {"unscreened_plasma_energy_of_free_electrons_eV": 5.65, "least_unscreened_plasma_energy_over_polarisations_eV": 4.53, "polarisation_of_plasmon_and_onset": "across c", "lowest_plasmon_eV": 15.46, "interband_onset_eV": null, "reflectance_percent": {"450 nm": 42, "550 nm": 45, "633 nm": 55, "650 nm": 57}, "permittivity_at_633_nm": {"ε1": -4.0, "ε2": 13}, "dip_in_reflectance": {"wavelength_nm": 420, "reflectance_percent": 39}, "interband_ε2": {"0.5 eV": 35, "0.75 eV": 77, "1 eV": 31, "1.25 eV": 16, "1.5 eV": 12, "2 eV": 12, "3 eV": 12, "5 eV": 8.4}, "plasmonic_quality_−ε1/ε2_at_633_nm": 0.32, "colour_CIELAB": {"L*": 75, "a*": 2, "b*": 5, "C*": 6}, "sunlight_absorbed_by_an_opaque_piece_percent": 37, "daylight_through_a_10_nm_film_percent": 34, "width_of_hyperbolic_range_eV": 0.0, "absorption_of_a_small_sphere_in_water_um2_per_um3": {"400 to 700 nm": 21, "700 to 1350 nm": 5.3}, "mean_interband_ε2_from_800_to_2500_nm": 38}, "ground_state": {"method": "r²SCAN", "program": "dft", "energy_above_hull_meV_per_atom": 35, "magnetic_order": "none"}, "notes_on_the_results": {"notes": ["The free electrons' plasma energy is 5.65 eV (6.1 across c and 4.5 along c). The plasmon is given for light polarised across c, where the crystal conducts best. That polarisation's ε₁ first rises through zero at 2.77 eV, but with an ε₂ of 8.8 that is too damped to count as a plasmon. The lowest zero that is sharp, or has little loss, is the plasmon at 15.46 eV.", "Up to 8 eV, the mean ε₂ of the transitions between bands has local peaks of 79 at 0.7 eV and 14 at 3.9 eV. For light polarised across c, the ε₂ of the transitions between bands is already over 1 at 0.3 eV, the lowest energy that is looked at, so no onset is given. A clear window, in which it stays under 1 just above the plasmon, is looked for only where the plasmon lies under 5 eV.", "Between 0.5 and 5 eV, a small sphere of it in water absorbs with its most prominent peak at 2.76 eV, where its cross-section for each volume is 26 μm² per μm³ and ε is −0.09 + 8.8i for the polarisation that absorbs most. By 5 eV that cross-section has risen further, to 60. The sphere's plasmon needs ε₁ near −3.5 and a small ε₂.", "From 3.09 eV to 3.85 eV, ε₁ is negative for one polarisation and positive for another, and that is the widest of several such stretches. But to count as hyperbolic it has to be larger in size than ε₂ in both, and no such range is 0.05 eV wide. Within that stretch it comes nearest at 3.56 eV, where ε is 1.9 + 13i across c and −2.1 + 14i along c.", "The remaining notes are on the crystal's structure and ground state.", "Another structure of this formula, one from Alexandria in space group P4/nmm, lies 28 meV per atom below the crystal."]}, "run_times": {"this_property": ["r²SCAN single point with independent-particle optics (6 atoms, 800 k-points, 400-point k-mesh for the optics, 75 bands, k·p interpolation between the k-points): 42 s on 4 vCPUs (Intel Xeon)."]}}